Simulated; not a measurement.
{"formula": "Tl3ScPu2S6", "space_group": "C2/m", "property": "electric field gradients and quadrupole couplings", "method": {"name": "r²SCAN+rVV10", "program": "dft", "known_error": "In our tests on 74 crystals, none a known magnet or with a U, 83 quadrupole couplings lay typically 10% from the measured ones, but small ones can be far off, and in four salts with nearly degenerate d orbitals Fe's Mössbauer splittings were mostly 1.6 to 3 times too large."}, "notes": ["The gradients are for atoms at rest. Vzz is the tensor's principal value of largest size. A coupling is the size of eQVzz/h, for the isotope's tabulated quadrupole moment Q (Stone, IAEA, INDC(NDS)-0833, 2021). A site's number counts its element's sites in the structure's order.", "Spin–orbit coupling is left out, which can move the gradients at and beside Tl and Pu. In our tests it moved some heavy elements' by next to nothing, and Bi's in Bi₂Se₃ by over half.", "We haven't compared a gradient at Tl1 and Tl2 with measurement, so the known error doesn't cover it.", "The remaining notes are on the crystal's structure and ground state.", "A partly filled 5f shell has several states in r²SCAN, and a calculation can end in one that is up to 0.1 eV per atom above the lowest, with another gap and another ranking of the magnetic orders.", "r²SCAN puts the filled 5f levels of plutonium too high and the empty ones too low, so the real gap may be much wider than r²SCAN's.", "With spin–orbit coupling a gap in r²SCAN+rVV10 is usually too narrow, so it needn't be nearer the real one than the gap without.", "r²SCAN+rVV10 can choose the wrong magnetic order, or give one to a crystal that really has none."], "caution": "Some of these results are doubtful; see the notes after them.", "values": {"sites": {"Tl1": {"Vzz_1e21_V_per_m2": -8.65, "asymmetry": 0.67}, "Tl2": {"Vzz_1e21_V_per_m2": -7.45, "asymmetry": 0.16}, "Sc": {"Vzz_1e21_V_per_m2": 0.51, "asymmetry": 0.34, "Vzz_axis": "towards a neighbouring S", "isotope": "45Sc", "quadrupole_coupling_size_MHz": 2.73, "highest_NQR_line_MHz": 0.578}, "Pu": {"Vzz_1e21_V_per_m2": null}, "S1": {"Vzz_1e21_V_per_m2": 1.99, "asymmetry": 0.55, "isotope": "33S", "quadrupole_coupling_size_MHz": 3.34, "highest_NQR_line_MHz": 1.75}, "S2": {"Vzz_1e21_V_per_m2": 1.72, "asymmetry": 0.98, "isotope": "33S", "quadrupole_coupling_size_MHz": 2.89, "highest_NQR_line_MHz": 1.66}}}, "structure": {"cell": {"a": 6.937, "b": 11.973, "c": 7.73, "beta": 107.27}, "sites": [["Tl", "2a", 0, 0, 0], ["Tl", "4g", 0, 0.3304, 0], ["Sc", "2d", 0, 0.5, 0.5], ["Pu", "4h", 0, 0.1663, 0.5], ["S", "4i", 0.2516, 0, 0.7011], ["S", "8j", 0.223, 0.3424, 0.6959]], "relaxed_in": "r²SCAN+rVV10", "starting_structure": "a calculated one from the Alexandria database"}, "ground_state": {"method": "r²SCAN+rVV10", "program": "dft", "energy_above_hull_meV_per_atom": 9, "magnetic_order": "antiferromagnetic"}, "notes_on_the_results": {"notes": ["In 10²¹ V/m², Vzz comes out as +16.0 (asymmetry 0.40) at Pu. That isn't given as a value, since the f shell may be partly filled, and this calculation can't be relied on for which of its orbitals are filled.", "The gradients are those of the magnetic state, whose order, uneven filling of the orbitals or slight distortion can give a site a gradient or an asymmetry that the structure's symmetry forbids. Where it makes a site's atoms differ, the largest is given. Vzz runs from −8.65 to −8.20 at Tl1, from +1.78 to +1.99 at S1 and from +1.53 to +1.72 at S2. An NQR line leaves out the hyperfine field of that order, which would split it.", "Where the asymmetry is near 1, Vzz's sign and axis say little.", "The remaining notes are on the crystal's structure and ground state.", "The ground state's moments on plutonium are the spins alone, without the orbital moments that spin–orbit coupling brings. The real moments on plutonium, and their order, may be quite different, or they may vanish.", "In its magnetic order, a distortion shifts atoms by up to 0.02 Å, which is averaged out in the structure that is given.", "The ground state's band edges weren't searched for again with spin–orbit coupling, so its gap with that may be too wide."]}, "run_times": {"this_property": ["r²SCAN+rVV10 single point with electric field gradients (48 atoms, 48 k-points, spin-polarised): 12 min on 16 vCPUs (Intel Xeon)."]}}